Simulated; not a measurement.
{"formula": "Cu14ZnGe", "space_group": "Amm2", "property": "plasma frequency and Fermi velocity", "method": {"name": "r²SCAN", "program": "The DFT code and BoltzTraP2 26.3.1", "known_error": "In our tests on 28 metals, its plasma frequencies missed the measured ones by 13% in the median and were mostly too high, most of all in the magnets Fe and FeSn, at 1.7 and 2.6 times the measured."}, "notes": ["BoltzTraP2 interpolated the bands from 9657 irreducible k-points. The sums over the Fermi surface are at 300 K, without spin–orbit coupling. The plasma frequency is Drude's, unscreened. All electrons are taken to have one mean free path λ, which isn't calculated. Correlations that make electrons heavier are left out."], "structure": {"cell": {"a": 8.334, "b": 5.176, "c": 8.757}, "sites": [["Cu", "2a", 0, 0, 0.0005], ["Cu", "2a", 0, 0, 0.5], ["Cu", "4c", 0.2453, 0, 0.67], ["Cu", "4c", 0.2469, 0, 0.1695], ["Cu", "4d", 0, 0.2496, 0.2504], ["Cu", "4e", 0.5, 0.2493, 0.5918], ["Cu", "8f", 0.2461, 0.249, 0.921], ["Zn", "2b", 0.5, 0, 0.8416], ["Ge", "2b", 0.5, 0, 0.3423]], "relaxed_in": "r²SCAN", "starting_structure": "a calculated one from the Alexandria database"}, "values": {"plasma_frequency_eV": 6.47, "rms_fermi_velocity_1e5_m_per_s": 7.86, "resistivity_times_mean_free_path_1e-16_ohm_m2": 10.0, "lowest_plasma_frequency_eV": 6.14, "highest_plasma_frequency_eV": 6.94, "resistivity_times_mean_free_path_along_best_axis_1e-16_ohm_m2": 9.02, "resistivity_times_mean_free_path_along_worst_axis_1e-16_ohm_m2": 10.6}, "ground_state": {"method": "r²SCAN", "program": "dft", "energy_above_hull_meV_per_atom": 25, "magnetic_order": "none"}, "notes_on_the_results": {"notes": ["The plasma frequency is 6.94 eV along a, 6.30 along b and 6.14 along c, with a root mean square of 6.47. On their own k-mesh, these sums have 0.31 states per eV and atom at the Fermi level.", "The resistivity times λ is 9.02 × 10⁻¹⁶ Ω m² along a, 10.5 along c and 10.6 along b, with a harmonic mean of 10.0."]}, "run_times": {"this_property": ["r²SCAN single point with band energies, 36 runs (16 atoms, 256 k-points): from 14 s (bands at 78 k-points) to 2.8 min (bands at 537 k-points) on 16 vCPUs, summing to 49 min.", "BoltzTraP2, band interpolation and Boltzmann transport, 4 runs (16 atoms, 6 bands): from 5 s (78 irreducible k-points) to 15 s (1,248 irreducible k-points) on 4 vCPUs (AMD EPYC), summing to 36 s.", "BoltzTraP2, band interpolation and Boltzmann transport, 2 runs (16 atoms, 6 bands): 36 s (3,430 irreducible k-points) and 5.4 min (9,657 irreducible k-points) on 32 vCPUs (AMD EPYC).", "Together these used 16 vCPU-hours."]}}